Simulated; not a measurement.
{"material": "amorphous SiO₂/largely crystalline HfO₂ with an oxide layer of 75% P and 25% Dy", "family": "dipole layers between amorphous silica and largely crystalline hafnia", "design": {"dopant": "Dy", "codopant": "P", "share": 75}, "added_cations_1e14_per_cm2": {"Dy": 1.81, "P": 5.44}, "method": "Learned potentials made this structure. NEP89 quenched the two films, and PET-MAD relaxed them, and then, with every mass set to 25 u, melted the middle of the stack at 5000 K, held it at 3200 K for 4.5 ps, cooled it to 1400 K in 9 ps and then to 100 K, and relaxed it. r²SCAN in our DFT code at 500 eV (PAW, Γ point, dipole correction) then relaxed it for up to 12 steps, towards 0.12 eV/Å. Atoms tagged 0 stayed where the potentials put them, and those tagged 2 moved as one body. The undoped stacks' and crystalline oxides' values were calculated beforehand in our DFT code, with the same PAW files. A threshold shift is the vacuum step of a blank, which is the same stack with a layer of HfO₂, less this stack's. The learned potential is poor for open 4f shells, so it melted Y in place of Dy, and only the DFT relaxation tells the two apart. There Dy is trivalent, with its 4f electrons held in the core, so their levels are left out of the gap. In trials with P alone, no chain of bonds joined the silica to the hafnia in 3 of 16 cells. The shift of such a cell is that of two separate faces with the oxide between them, and not of a bonded gate stack.", "check_against_measurements": "This method missed its check: for six elements, differences between mean shifts were 0.32 V off, where 0.25 was allowed and predicting no change gives 0.44. That supports a large change's direction, and not its size. The other quantities are unchecked. Measured with Dy alone, in other stacks: about −0.25 V from a 1 nm cap, of which an unknown share reached the interface (Van Elshocht et al., Journal of Vacuum Science and Technology B 27, 209, 2009). No measured shift was compared for P.", "limits": "There is no silicon channel, gate metal or fixed charge, and the layer was put at the interface by hand. The potentials have no explicit long-range electrostatics. PET-MAD's energies favour large dipoles more than r²SCAN's do, so it probably exaggerates differences between layers. The slab's free faces can set its gap. The melt's height is fixed by an assumed volume for each oxide, which the added thickness mostly repeats.", "note": "This is one small glass. Its step scatters from glass to glass by 0.6 to 1.2 V, depending on the layer, so only the mean of many is a prediction. A state's shares are as our DFT code divides it among the atoms, and another division would give other shares.", "caution": "Some of these results are doubtful; see the notes after them.", "zero_of_the_shifts": "The blank only adds HfO₂ to HfO₂, which should shift nothing, yet its vacuum step lies 0.26 ± 0.05 V from that of the stack with no layer, for an unknown cause. So the zero of these shifts is unsure by about that much, and those from the blank were mostly more negative than the measured ones.", "threshold_shift_of_all_cells_V": {"mean": -0.463, "standard_error": 0.103, "cells": 126, "mean_from_the_stack_with_no_layer": -0.189}, "r2SCAN": {"vacuum_step_hafnia_less_silica_eV": -1.458, "slab_gap_eV": 3.591, "highest_filled_state_shares": {"O": 0.95, "Si": 0.01, "Hf": 0.03, "Dy": 0.02, "P": 0.0}, "lowest_empty_state_shares": {"O": 0.42, "Si": 0.0, "Hf": 0.58, "Dy": 0.0, "P": 0.0}, "threshold_shift_V": 0.368, "largest_force_left_eV_per_angstrom": 0.08, "dopants": {"Dy": {"effective_coordination_number": 5.18, "oxygen_bond_angstrom": 2.242, "share_of_its_oxygens_on_Si": 0.0, "share_of_its_oxygens_on_Hf": 0.3}, "P": {"effective_coordination_number": 3.93, "oxygen_bond_angstrom": 1.533, "share_of_its_oxygens_on_Si": 0.25, "share_of_its_oxygens_on_Hf": 0.46}}, "Si_O_Si_bridges": 43, "oxygens_on_one_Si": 10, "O_O_bonds": 0}, "structure_from_the_learned_potentials": {"cell_angstrom": [10.5, 10.5, 30.0], "elements": "O O O Si O O Si Si O O O O O O Si O O Si Si O O O Si O O Si Si Si Si O O O Si Si O O O O O O O O O Si O Si O O O O O O Si Si Si O Si O Si O Si O O Si O Si Si O O O O O O O Hf Hf O O O Hf O O O Hf O Hf Hf O O O O Hf O Hf O O Hf O Hf O Hf O O Hf O Hf O O O O O O Hf O O O O Hf Hf Hf O O O O O Hf O Hf O O O Hf Hf Hf O O Hf O Hf O O O O O Dy O P O O P P O O O P P O O P O O O O Dy O O O O O O", "tags": "01010100010011000111100111110000001010000111001100110011100000001111001121211112211112222111111121111222212212222111221122211112121121122122112111111111111111111111111111", "positions_angstrom": [[1.491, 1.993, 8.716], [1.701, 4.847, 9.721], [9.067, 2.102, 5.211], [4.748, 8.545, 11.84], [9.126, 8.83, 7.368], [5.489, 1.295, 18.067], [10.117, 4.784, 8.092], [3.852, 3.66, 6.38], [1.049, 8.034, 7.435], [4.79, 8.534, 10.207], [8.272, 7.332, 5.368], [5.706, 0.946, 7.938], [7.521, 2.112, 9.641], [0.295, 10.087, 8.972], [5.2, 6.271, 6.994], [8.322, 10.027, 5.173], [3.523, 3.583, 7.94], [0.825, 0.9, 9.758], [3.629, 2.953, 11.941], [4.027, 1.381, 12.203], [1.381, 6.41, 11.716], [2.605, 4.09, 5.467], [10.39, 8.672, 8.371], [1.902, 0.41, 10.859], [10.271, 7.511, 13.21], [8.528, 1.953, 10.92], [7.382, 9.953, 11.449], [8.655, 4.794, 10.979], [1.323, 4.971, 5.842], [8.034, 4.657, 5.564], [4.728, 7.453, 5.988], [4.507, 6.543, 8.442], [7.152, 0.854, 8.689], [3.943, 8.838, 6.284], [2.535, 7.434, 9.791], [4.949, 4.838, 6.29], [9.563, 4.7, 9.621], [9.481, 3.463, 7.388], [6.614, 1.457, 5.492], [8.233, 0.871, 7.47], [0.058, 4.29, 5.102], [7.315, 10.101, 9.794], [2.077, 3.03, 12.579], [3.875, 7.875, 9.076], [1.112, 4.947, 7.47], [1.286, 8.006, 5.822], [10.001, 1.514, 10.449], [3.36, 2.998, 10.356], [4.82, 10.1, 5.857], [6.773, 6.34, 7.255], [8.54, 3.341, 11.682], [0.02, 7.391, 9.544], [9.26, 3.594, 5.771], [5.319, 1.043, 6.347], [2.434, 3.405, 9.132], [4.682, 4.038, 12.391], [2.816, 0.293, 12.202], [9.29, 6.03, 7.453], [9.034, 8.709, 5.744], [0.013, 8.662, 5.094], [8.076, 6.075, 6.371], [2.578, 8.879, 5.434], [1.52, 6.485, 5.345], [8.101, 0.973, 5.847], [6.015, 9.52, 12.161], [1.325, 6.458, 10.077], [8.672, 7.936, 13.306], [9.649, 5.501, 12.047], [3.565, 8.89, 7.863], [4.25, 2.17, 5.951], [3.403, 9.308, 12.356], [7.854, 0.926, 12.003], [6.898, 5.44, 24.199], [0.735, 4.959, 18.589], [4.186, 5.677, 24.299], [1.943, 6.363, 19.5], [6.236, 7.597, 20.264], [0.577, 2.568, 17.41], [10.142, 0.777, 15.904], [4.302, 1.775, 24.339], [8.21, 0.326, 24.341], [3.195, 3.062, 18.188], [4.888, 3.519, 20.352], [8.683, 4.359, 19.63], [6.518, 9.506, 17.905], [6.967, 7.368, 23.513], [1.403, 3.633, 22.73], [5.264, 7.39, 24.732], [10.483, 3.558, 24.318], [5.591, 0.339, 20.93], [1.624, 8.055, 18.63], [1.78, 9.966, 19.08], [6.343, 5.956, 18.404], [9.302, 7.63, 21.04], [2.449, 1.478, 20.052], [9.893, 2.733, 19.945], [9.56, 9.148, 24.134], [3.693, 6.985, 20.525], [5.229, 5.565, 20.049], [8.623, 9.07, 19.861], [4.489, 1.665, 19.747], [8.026, 8.126, 24.906], [8.313, 6.25, 22.368], [9.176, 5.177, 23.893], [5.693, 2.024, 22.906], [4.717, 8.911, 20.693], [2.716, 2.184, 23.257], [4.896, 5.464, 22.484], [8.337, 1.259, 21.897], [2.331, 5.09, 23.736], [2.98, 0.066, 24.498], [8.485, 9.081, 22.424], [6.388, 3.946, 22.751], [7.267, 0.923, 16.349], [3.309, 9.47, 22.152], [1.958, 4.294, 20.856], [10.259, 6.837, 24.379], [4.175, 9.004, 23.968], [7.418, 7.763, 18.512], [6.062, 5.526, 12.77], [4.633, 3.725, 24.813], [5.494, 0.085, 24.459], [8.021, 3.364, 23.797], [7.888, 3.836, 18.044], [2.692, 4.84, 16.422], [9.277, 0.581, 20.175], [7.803, 0.952, 18.846], [9.387, 1.869, 23.676], [3.764, 9.883, 19.284], [0.208, 0.42, 24.286], [8.827, 6.43, 19.532], [7.02, 4.788, 16.43], [6.83, 0.184, 22.833], [1.345, 3.107, 19.352], [7.17, 4.404, 20.958], [2.879, 7.418, 24.194], [1.689, 0.288, 22.765], [6.39, 4.747, 14.562], [1.295, 6.895, 22.987], [5.8, 8.839, 22.566], [0.395, 1.894, 22.262], [0.023, 5.181, 22.398], [0.837, 8.864, 23.102], [3.699, 5.426, 18.587], [8.626, 1.91, 14.824], [0.589, 10.183, 20.799], [1.286, 2.179, 13.654], [7.571, 6.83, 13.304], [5.096, 4.104, 16.915], [3.687, 4.321, 17.416], [9.004, 7.618, 16.123], [8.726, 8.54, 14.869], [8.766, 3.839, 15.631], [1.88, 0.359, 17.168], [0.511, 1.055, 17.09], [0.322, 6.13, 12.799], [0.845, 5.307, 13.906], [0.78, 7.189, 21.019], [6.797, 0.54, 17.742], [1.872, 0.708, 13.485], [4.86, 7.092, 12.48], [8.531, 8.981, 12.065], [10.12, 6.64, 15.935], [0.512, 4.535, 16.007], [9.081, 8.491, 17.354], [10.304, 2.115, 13.347], [7.193, 5.398, 11.037], [1.55, 2.744, 15.011], [7.665, 6.808, 16.454], [10.433, 0.439, 18.435]]}, "structure_after_r2SCAN": {"cell_angstrom": [10.5, 10.5, 30.0], "elements": "O O O Si O O Si Si O O O O O O Si O O Si Si O O O Si O O Si Si Si Si O O O Si Si O O O O O O O O O Si O Si O O O O O O Si Si Si O Si O Si O Si O O Si O Si Si O O O O O O O Hf Hf O O O Hf O O O Hf O Hf Hf O O O O Hf O Hf O O Hf O Hf O Hf O O Hf O Hf O O O O O O Hf O O O O Hf Hf Hf O O O O O Hf O Hf O O O Hf Hf Hf O O Hf O Hf O O O O O Dy O P O O P P O O O P P O O P O O O O Dy O O O O O O", "tags": "01010100010011000111100111110000001010000111001100110011100000001111001121211112211112222111111121111222212212222111221122211112121121122122112111111111111111111111111111", "positions_angstrom": [[1.491, 1.993, 8.716], [1.677, 4.843, 9.703], [9.067, 2.102, 5.211], [4.71, 8.672, 11.862], [9.126, 8.83, 7.368], [5.508, 1.778, 17.975], [10.117, 4.784, 8.092], [3.852, 3.66, 6.38], [1.049, 8.034, 7.435], [4.737, 8.584, 10.227], [8.272, 7.332, 5.368], [5.706, 0.946, 7.938], [7.493, 2.151, 9.597], [0.294, 10.084, 9.005], [5.2, 6.271, 6.994], [8.322, 10.027, 5.173], [3.523, 3.583, 7.94], [0.796, 0.929, 9.767], [3.669, 3.094, 11.924], [4.029, 1.522, 12.229], [1.378, 6.431, 11.672], [2.605, 4.09, 5.467], [10.39, 8.672, 8.371], [1.864, 0.519, 10.906], [10.278, 7.63, 13.085], [8.495, 2.033, 10.878], [7.362, 10.041, 11.423], [8.648, 4.878, 10.973], [1.323, 4.971, 5.842], [8.034, 4.657, 5.564], [4.728, 7.453, 5.988], [4.507, 6.543, 8.442], [7.152, 0.854, 8.689], [3.943, 8.838, 6.284], [2.522, 7.431, 9.753], [4.949, 4.838, 6.29], [9.565, 4.726, 9.628], [9.481, 3.463, 7.388], [6.614, 1.457, 5.492], [8.233, 0.871, 7.47], [0.058, 4.29, 5.102], [7.299, 10.119, 9.772], [2.135, 3.253, 12.569], [3.876, 7.88, 9.08], [1.112, 4.947, 7.47], [1.286, 8.006, 5.822], [9.968, 1.588, 10.412], [3.388, 3.057, 10.342], [4.82, 10.1, 5.857], [6.773, 6.34, 7.255], [8.443, 3.419, 11.652], [0.003, 7.384, 9.526], [9.26, 3.594, 5.771], [5.319, 1.043, 6.347], [2.43, 3.407, 9.128], [4.741, 4.182, 12.328], [2.797, 0.457, 12.241], [9.29, 6.03, 7.453], [9.034, 8.709, 5.744], [0.013, 8.662, 5.094], [8.076, 6.075, 6.371], [2.578, 8.879, 5.434], [1.52, 6.485, 5.345], [8.101, 0.973, 5.847], [5.997, 9.63, 12.143], [1.318, 6.457, 10.038], [8.701, 8.104, 13.235], [9.649, 5.51, 12.088], [3.565, 8.89, 7.863], [4.25, 2.17, 5.951], [3.386, 9.467, 12.391], [7.824, 1.015, 11.96], [6.957, 5.989, 24.083], [0.698, 5.417, 18.549], [4.245, 6.226, 24.183], [1.979, 6.847, 19.393], [6.265, 8.102, 20.15], [0.625, 3.022, 17.367], [10.09, 1.272, 15.856], [4.361, 2.323, 24.222], [8.269, 0.874, 24.225], [3.245, 3.489, 18.15], [4.953, 4.021, 20.28], [8.815, 4.907, 19.568], [6.551, 9.994, 17.781], [7.026, 7.916, 23.396], [1.462, 4.182, 22.613], [5.323, 7.939, 24.616], [10.542, 4.106, 24.202], [5.628, 0.857, 20.812], [1.658, 8.526, 18.5], [1.799, 10.427, 18.966], [6.347, 6.466, 18.283], [9.37, 8.206, 20.917], [2.47, 1.952, 20.052], [9.936, 3.214, 19.87], [9.619, 9.696, 24.018], [3.719, 7.498, 20.404], [5.271, 6.08, 19.947], [8.609, 9.586, 19.735], [4.511, 2.185, 19.656], [8.085, 8.674, 24.789], [8.372, 6.799, 22.252], [9.235, 5.726, 23.776], [5.752, 2.573, 22.789], [4.761, 9.432, 20.577], [2.775, 2.732, 23.14], [4.955, 6.013, 22.368], [8.384, 1.805, 21.784], [2.39, 5.638, 23.62], [3.039, 0.615, 24.382], [8.544, 9.63, 22.307], [6.447, 4.494, 22.634], [7.247, 1.414, 16.225], [3.357, 9.997, 22.038], [2.011, 4.818, 20.74], [10.318, 7.386, 24.262], [4.234, 9.553, 23.852], [7.448, 8.247, 18.394], [6.082, 5.689, 12.739], [4.692, 4.273, 24.697], [5.553, 0.634, 24.342], [8.08, 3.913, 23.681], [7.978, 4.375, 18.014], [2.726, 5.213, 16.359], [9.278, 1.085, 20.049], [7.832, 1.455, 18.704], [9.446, 2.418, 23.559], [3.778, 10.386, 19.181], [0.267, 0.968, 24.17], [8.873, 6.982, 19.441], [7.074, 5.198, 16.382], [6.889, 0.733, 22.716], [1.377, 3.559, 19.304], [7.253, 4.947, 20.856], [2.938, 7.966, 24.078], [1.748, 0.836, 22.649], [6.461, 4.905, 14.51], [1.354, 7.444, 22.871], [5.859, 9.387, 22.449], [0.458, 2.439, 22.147], [0.063, 5.704, 22.268], [0.896, 9.412, 22.985], [3.72, 5.87, 18.508], [8.585, 2.37, 14.703], [0.57, 10.633, 20.675], [1.311, 2.444, 13.648], [7.594, 7.006, 13.293], [5.144, 4.54, 16.882], [3.73, 4.746, 17.363], [9.079, 7.991, 16.034], [8.809, 8.833, 14.727], [8.826, 4.246, 15.6], [1.872, 0.8, 17.047], [0.516, 1.521, 17.0], [0.32, 6.228, 12.759], [0.877, 5.501, 13.911], [0.841, 7.692, 20.9], [6.808, 1.027, 17.625], [1.856, 0.949, 13.504], [4.84, 7.232, 12.529], [8.547, 9.088, 11.958], [10.203, 7.018, 15.9], [0.534, 4.898, 16.003], [9.125, 8.927, 17.218], [10.339, 2.429, 13.297], [7.22, 5.561, 11.014], [1.576, 3.019, 14.999], [7.736, 7.194, 16.356], [10.453, 0.911, 18.348]]}, "notes_on_the_results": {"known_limit": "Where our DFT code holds a lanthanide's 4f shell in the core, it uses pslibrary's PAW files with an added f projector. That projector was set by agreement with VASP, so a repeat in VASP isn't wholly independent. "}, "run_times": ["melt and quench of 2 cells with the learned potential PET-MAD, 64 runs (170 atoms): 3,767 to 6,128 s each on 4 vCPUs (AMD EPYC).", "r²SCAN relaxation in our DFT code, 128 runs (170 atoms): 126 to 942 s each on 16 vCPUs (AMD EPYC, Intel Xeon).", "HSE06 single point in our DFT code, 4 runs (170 atoms): 458 to 932 s each on 16 vCPUs (AMD EPYC, Intel Xeon)."]}